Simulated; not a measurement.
{"fragment": "CH3C(CH2)OH", "formula": "C3H6O", "face": "CsCl-type RuSi(110)", "about": "Part of a network of reactions for the thermal atomic layer deposition of RuSi on itself. The slab was cut from the crystal at rev-vdW-DF2's lattice (a = 2.931 Å), and is 6.3 Å thick, with its lowest 50% of atoms held and Ru and Si outermost. In rev-vdW-DF2 it had the lowest surface energy of 8 endings of 5 low-index faces that aren't polar, each in its smallest cell, at chemical potentials midway between those of the film's equilibria with its two neighbouring solids. In rev-vdW-DF2's tests of this slab with Cl, CO and an adatom, a finer k-mesh than the energies' moved an energy of adsorption by up to 0.03 eV (1.5%), a wider cell (where the site was the same) by 0.02 eV (1.1%), and more held layers by 0.04 eV (2.2%), where the percentages are of those energies' mean size. The film is taken to be this form of the crystal, though it may grow in another, or be amorphous.", "method": "Plane-wave PAW DFT. rev-vdW-DF2 made the structures and vibrations, from starts that learned potentials proposed, and r²SCAN+rVV10, optB88-vdW and RPBE are single points on those structures. optB88-vdW is close kin to rev-vdW-DF2, so their agreement shows little, and RPBE has no dispersion, so it binds large fragments too weakly. A star marks what is adsorbed. Each fragment is alone in its cell on a clean face, where a film that grows is crowded and rough. Energies are electronic, with no zero-point energy unless they say so. The slab is Ru32Si32, with its lowest 32 atoms held, in a cell of 0.97 nm² by 22.5 Å, with a dipole correction. Its k-mesh is 2×2 shifted for structures and 3×3 for energies, which are extrapolated from a Gaussian smearing of 0.2 eV. Each energy had a search for lower electronic states. rev-vdW-DF2's also tested for a magnet, and the other methods have spin only where it found one. Free molecules and solids were relaxed in rev-vdW-DF2 too, in cells and meshes of their own, and each method has one cutoff for them and the slab. Atoms count as bonded within 1.22 times the sum of their covalent radii plus 0.1 Å, and hollows of different stacking aren't told apart. Wavenumbers are with the slab held still, so by the reduced mass the stretch of a bond to one of its atoms is too low, by up to about half where that atom is much the lighter.", "search": "The learned potential PET-MAD relaxed 112 starts, which were made by docking it at random sites. It then tried 64 changes to the lowest. Another learned potential relaxed 144 more starts. DFT relaxed 5 of the proposed structures.", "known_errors": ["Against 9 binding energies of H, O and small molecules on Ru, Rh and Ir, derived from measurements, the mean absolute error was 0.33 eV (29% of the mean size) in rev-vdW-DF2, 0.49 (43%) in r²SCAN+rVV10, 0.33 (29%) in optB88-vdW and 0.29 (25%) in RPBE. In rev-vdW-DF2, all of them were too strong. RPBE's error is mostly that of NH₃ and two alkanes, which it binds too weakly or not at all. In rev-vdW-DF2, 7 differences between them of over 0.2 eV (0.61 on average) were 25% off, and 100% had the right sign. So rev-vdW-DF2 missed our pass mark (0.2 eV and 25%, with differences under 50% off and 85% right in sign). Trends between faces are barely tested. No measured case had a halogen, a precursor or a large ligand, or was on Mo or a compound.", "A random 75 early fragments were searched again, about three times as hard and from another seed. In rev-vdW-DF2 that found a state over 0.1 eV lower (3% of a mean formation energy) in 6 of them, by at most 0.8 eV. The larger ones among them had had about 50 to 65 starts on PET-MAD, where later ones have 112."], "adsorption_energy_eV": {"reaction": "CH3C(CH2)OH(g) → CH3C(CH2)OH*", "rev-vdW-DF2": -0.92, "r²SCAN+rVV10": -1.04, "optB88-vdW": -0.93, "RPBE": 0.0, "range": "1.04 eV, 144% of their mean size (0.12 eV without RPBE)", "signs": "too near zero to tell"}, "formation_energy_eV": {"reaction": "3 CH4(g) + H2O(g) → CH3C(CH2)OH* + 4 H2(g)", "rev-vdW-DF2": 2.42, "r²SCAN+rVV10": 2.69, "optB88-vdW": 2.38, "RPBE": 3.72, "range": "1.34 eV, 48% of their mean size (0.31 eV without RPBE)", "signs": "agree"}, "desorption": {"about": "Whole, by detailed balance with an ideal gas, assuming that every collision sticks with no barrier, on 15 sites a nm². It may react sooner. The adsorbate's atoms vibrate harmonically on a rigid slab, with imaginary modes and those under 50 cm⁻¹ raised to that, which understates the entropy of what is loosely bound.", "°C": [200, 300, 400], "rev-vdW-DF2_zero_point_change_on_adsorbing_eV": 0.03, "free_energy_of_adsorption_at_10_Pa_eV": {"rev-vdW-DF2": [0.35, 0.61, 0.86], "r²SCAN+rVV10": [0.24, 0.5, 0.75], "optB88-vdW": [0.35, 0.61, 0.86]}, "log10_rate_constant_per_s": {"rev-vdW-DF2": [7.8, 9.3, 10.4], "r²SCAN+rVV10": [6.6, 8.3, 9.5], "optB88-vdW": [7.8, 9.3, 10.4], "range": [1.2, 1.0, 0.9]}, "unbound_at_this_structure_or_too_weakly_bound_for_a_rate_in": ["RPBE"]}, "in_rev-vdW-DF2": {"bonded": "C to 1 Ru", "bonds_to_the_slab_Å": {"C1–Ru(s)": [2.35]}, "own_bonds_Å": {"C1–C4": 1.39, "C4–C5": 1.49, "C4–O9": 1.34}, "bader_charge_e": 0.11, "bader_charges_e": {"C1": -0.13, "C4": 0.56, "C5": 0.02, "O9": -1.09}, "work_function_eV": {"clean": 5.14, "with_it": 4.34}, "d_band_centre_of_the_bonded_atoms_when_clean_eV": -1.33, "largest_move_of_a_slab_atom_Å": 0.16, "wavenumbers_cm-1": "26 68 91 103 154 183 278 410 473 486 547 742 839 867 985 997 1016 1163 1340 1357 1391 1405 1423 1511 2921 2976 3023 3049 3108 3409", "poses_and_their_eV_above_it_on_the_structures_mesh": [["C to 1 Ru", 0.0], ["C to 1 Ru", 0.06]], "structure_Å": "C1 0.00 0.00 2.32; H2 -0.61 -0.89 2.48; H3 -0.53 0.95 2.46; C4 1.31 -0.08 2.77; C5 1.97 -1.33 3.23; H6 2.96 -1.47 2.74; H7 1.35 -2.21 3.02; H8 2.16 -1.26 4.31; O9 2.08 1.00 2.98; H10 1.69 1.79 2.56; Ru(s) 0.42 -0.07 0.01"}, "run_times": ["a search for a fragment's poses with the learned potential PET-MAD (74 atoms): 669 s on 16 vCPUs (AMD EPYC).", "relaxations with a learned potential, and not DFT (74 atoms): 24 s on one shared H100.", "rev-vdW-DF2 relaxation of a slab, 6 runs (64 to 74 atoms): 22 to 657 s each on 16 vCPUs (AMD EPYC, Intel Xeon).", "rev-vdW-DF2 single point on a slab, with a search for lower electronic states, 3 runs (64 to 74 atoms): 13 to 547 s each on 16 vCPUs (AMD EPYC, Intel Xeon).", "r²SCAN+rVV10 single point on a slab, with a search for lower electronic states, 2 runs (64 to 74 atoms): 57 to 75 s each on 16 vCPUs (AMD EPYC).", "optB88-vdW single point on a slab, with a search for lower electronic states, 2 runs (64 to 74 atoms): 25 to 36 s each on 16 vCPUs (AMD EPYC).", "RPBE single point on a slab, with a search for lower electronic states, 2 runs (64 to 74 atoms): 15 to 25 s each on 16 vCPUs (AMD EPYC).", "rev-vdW-DF2 force constants of an adsorbate by finite differences in the DFT code, 2 runs (74 atoms): 231 to 493 s each on 16 vCPUs (AMD EPYC, Intel Xeon)."]}